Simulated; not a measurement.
{"formula": "VSi2", "space_group": "P6_422", "property": "relaxed structure and ground state", "method": {"name": "LDA", "program": "dft", "in_general": "The crystal is relaxed with density functional theory in a plane-wave PAW code, using LDA, the local density approximation, with spin. DFT starts from a learned potential's guess (PET-MAD or PET-OMat) where that lies near the starting structure, and from the starting structure too where the guess goes far. A few collinear magnetic orders are tried wherever a moment survives, and the relaxation keeps the starting symmetry unless such an order lowers it. All this is at 0 K, for perfectly ordered crystals, without zero-point energy, spin–orbit coupling, a Hubbard U or long-range dispersion forces.", "caveats": ["Its PAW files were made for PBE, and in tests two programs' LDA formation energies typically differed by 0.01 eV per atom, and by 0.02 in oxides."]}, "values": {"volume_Å3_per_atom": 12.18, "density_g_per_cm3": 4.87, "formation_energy_eV_per_atom": -0.579, "band_gap_eV": 0.0, "magnetic_order": "none"}, "structure": {"cell": {"a": 4.492, "c": 6.274}, "sites": [["V", "3c", 0.5, 0, 0], ["Si", "6i", 0.1633, 0.3266, 0]], "relaxed_in": "LDA", "starting_structure": "a measured one from the Crystallography Open Database", "before_relaxation": {"space_group": "P6_422", "cell": {"a": 4.573, "c": 6.374}, "sites": [["V", "3c", 0.5, 0, 0], ["Si", "6i", 0.1626, 0.3252, 0]]}}, "measured": ["Measured at an unlisted temperature: a = 4.573 Å and c = 6.374 Å (Materials Research Society Symposia Proceedings 646 N4.3.1, 2001; COD 1532198). The relaxed volume is 5.0% smaller. In the measured cell, the relaxed fractional coordinates put every atom within 0.01 Å of its measured place."], "notes_on_the_results": {"notes": ["Relaxed VSi₂: space group P6_422, 9 atoms in the primitive cell, 12.18 Å³ per atom, 4.87 g/cm³", "Neighbours: V has 10 Si (4 at 2.47, 4 at 2.58 and 2 at 2.62 Å) and 4 V at 3.07 Å. Si has 5 Si (2 at 2.45, 1 at 2.54 and 2 at 2.62 Å) and 5 V (2 at 2.47, 2 at 2.58 and 1 at 2.62 Å).", "Formation energy: −0.579 eV per atom, from bcc V (space group Im-3m) and Si (space group Fd-3m).", "Magnetism: no moments. No lower state came from starting with parallel or opposed spins.", "Band gap (LDA): none, so it is a metal. The density of states at the Fermi level, averaged over about 0.1 eV, is 0.69 per eV per atom."]}, "run_times": {"this_calculation": ["LDA single point, 9 runs: from 3 s (9 atoms, 384 k-points, light settings) to 24 s (18 atoms, 192 k-points, spin-polarised, light settings) on 4 vCPUs (AMD EPYC), summing to 1.7 min.", "LDA single point, 2 runs (18 atoms, 192 k-points, spin-polarised, light settings): 22 to 29 s each on 16 vCPUs (Intel Xeon).", "LDA relaxation, 2 runs (9 atoms): 21 s (486 k-points, 5 steps) and 1.8 min (968 k-points, 4 steps) on 4 vCPUs.", "LDA single point with band energies (9 atoms, 567 k-points, bands at 182 k-points): 45 s on 4 vCPUs (Intel Xeon).", "Together these used 32 vCPU-minutes."]}}